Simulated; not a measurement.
{"formula": "SrZnAsF", "space_group": "P4/nmm", "property": "point defect", "of": {"defect": "As vacancy"}, "method": {"name": "HSE06 supercell at one k-point, with the atoms held where r²SCAN left them after a search in PBEsol, and corrected for its size", "program": "VASP 6.6.1, with our DFT code for the band gap and the permittivities, and pydefect 0.10.1 for the correction", "known_error": "Seven anion vacancies' levels were 0.5 eV from measured ones on average."}, "notes": ["Charges from +3 to +1 were calculated, in a supercell of 64 atoms whose images lie 11.6 Å apart. There, at one mean-value k-point, away from Γ, VASP relaxed six defect structures with PBEsol, and then, with r²SCAN, the best at each charge that the defect held. A relaxation stops, often at its first step in the second functional, once it is predicted to gain under 4 meV more in the first or 8 meV in the second, and that gain is counted. One that runs out of steps may have up to 50 meV left. The size correction (after Kumagai and Oba) uses a static permittivity of 13.1 to 17.0 by axis.", "VASP then ran HSE06 on one of the defect's structures and on the perfect cell, with the atoms held. Those are the states that were stable in r²SCAN or might become so, and the hybrid hasn't tested any other charge. The valence-band top is the perfect cell's highest level, moved by r²SCAN's step from its k-point to the true top, and the gap of 1.5 eV is HSE06's by our DFT code."], "caution": "Some of these results are doubtful; see the notes after them.", "structure": {"origin_choice": 2, "cell": {"a": 4.099, "c": 9.124}, "sites": [["Sr", "2c", 0.25, 0.25, 0.3468], ["Zn", "2a", 0.75, 0.25, 0], ["As", "2c", 0.25, 0.25, 0.8318], ["F", "2b", 0.75, 0.25, 0.5]], "relaxed_in": "r²SCAN", "starting_structure": "a calculated one from the Materials Project"}, "values": {"host_band_gap_eV": 1.5, "stable_charges": null, "transition_levels": [{"charges": "+1/0", "above_valence_band_eV": null, "below_conduction_band_eV": null}]}, "ground_state": {"method": "r²SCAN", "program": "our DFT code", "energy_above_hull_meV_per_atom": 0, "magnetic_order": "none"}, "notes_on_the_results": {"notes": ["The study in r²SCAN has these doubts. A separate search, for the crystal's doping limits, found this defect lower, with a formation energy at the valence-band top of 2.95 eV at a charge of −1, 4.19 eV at −2 and 5.77 eV at −3. So which charges are stable isn't settled, nor is any level or energy that this undercuts. The hybrid ran only on its structures, so a level beside a charge of +1, 0, −1, −2 and −3 isn't settled here either.", "As the Fermi level rises through the gap, the defect's charge seems to go from +1 to 0. (+1/0) is shallow: no supercell had that charge, and a hydrogen-like model with a calculated band mass of 0.25 free-electron masses binds it by roughly 0.014 eV. No negative state was found to be stable in the gap.", "Counting from the valence-band top, the study from r²SCAN's energies, in the same gap, has (+1/0) shallow, about 0.014 eV from the conduction-band bottom by a hydrogen-like model. Not all of that study's levels are settled.", "At a charge of +1, its 4 nearest Zn (at first 2.56 Å away) move about 0.15 Å inwards.", "No run was made at a charge of 0, so a deeper state there isn't ruled out. No run was made at a negative charge, since the search stops where PBEsol shows no level of the defect's own for more electrons, so such a state isn't ruled out.", "The remaining notes are on the crystal's structure and ground state.", "At its size, the gap in r²SCAN is typically 20 to 40% too narrow, by our tests, and can be under half the real one."]}, "run_times": {"this_property": ["Our DFT code, r²SCAN single point (8 atoms, 64 k-points): 6 s on 4 vCPUs (AMD EPYC).", "Our DFT code, HSE06 single point (8 atoms, 147 k-points): 24 s on 16 vCPUs (AMD EPYC).", "Our DFT code, r²SCAN single point with band energies (8 atoms, 128 k-points, bands at 4 k-points): 12 s on 4 vCPUs (Intel Xeon).", "Our DFT code, r²SCAN DFPT Γ-point phonons, permittivity and Born charges with their ground state (8 atoms, 144 k-points, 1,152-point k-mesh for the density and further k-points of its own for the field's response): 74 s on 16 vCPUs (AMD EPYC).", "pydefect, finite-size charge corrections, 8 runs: 2 to 4 s each on 4 vCPUs, summing to 18 s.", "Its runs, timed or not, include those on the perfect crystal, and the semilocal search for the defect's structures."]}}